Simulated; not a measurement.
{"formula": "BaCaFe4O7", "space_group": "Cc", "property": "relaxed structure and formation energy", "method": {"name": "r²SCAN+U (U = 2.5 eV on Fe)", "program": "dft", "known_error": "On oxides and halides with a U in our tests, it missed measured formation enthalpies by 0.03 eV per atom and volumes by 1% on average. Its competing phases and elements may have used one too. Put on one zero, their energies agreed within 0.13 meV per atom in nine of ten, but about one magnetic run in fifty ended in another state."}, "notes": ["DFT took every step of the relaxation. No distortion of lower symmetry was looked for, except any that an order of spins or orbitals brings, so the crystal may be unstable against one.", "The hull is built from a list of measured and predicted phases of these elements, in the same method. Most of those were relaxed by a learned potential and then loosely by DFT, which in a few left the potential's cell as it was.", "The energies of the metals with a U, and of O₂, F₂ and Cl₂, each have a shift that is fitted to measured formation enthalpies.", "A label such as Fe1 counts that element's sites, in the structure's order.", "The formation energy is relative to bcc Ba, fcc Ca, Fe's fitted energy and O₂'s fitted energy.", "Its gap is called direct or indirect in the zone of the magnetic cell, which is twice as large as the crystal's primitive cell and folds its bands.", "In our tests on oxides, the gap in r²SCAN with a U missed measured ones by 0.5 eV on average, and was about as often too wide as too narrow.", "r²SCAN+U can choose the wrong magnetic order, or give one to a crystal that really has none.", "With a U, an order of the d orbitals can distort a crystal far more than it really does."], "caution": "Some of these results are doubtful; see the notes after them.", "structure": {"cell": {"a": 6.433, "b": 10.957, "c": 10.348, "beta": 91.28}, "sites": [["Ba", "4a", 0, 0.1693, 0], ["Ca", "4a", 0.0056, 0.1697, 0.624], ["Fe", "4a", 0.0089, 0.4933, 0.5615], ["Fe", "4a", 0.2656, 0.0868, 0.3144], ["Fe", "4a", 0.2804, 0.4255, 0.8165], ["Fe", "4a", 0.4738, 0.1828, 0.809], ["O", "4a", 0.002, 0.5, 0.2454], ["O", "4a", 0.0421, 0.0166, 0.7771], ["O", "4a", 0.2453, 0.2444, 0.2493], ["O", "4a", 0.269, 0.4592, 0.0025], ["O", "4a", 0.277, 0.2822, 0.7117], ["O", "4a", 0.3046, 0.1023, 0.495], ["O", "4a", 0.4302, 0.1578, 0.9912]], "relaxed_in": "r²SCAN+U (U = 2.5 eV on Fe)", "before_relaxation": {"source": "a calculated one from the Open Quantum Materials Database", "space_group": "P31c", "cell": {"a": 6.399, "c": 10.228}, "sites": [["Ba", "2b", "1/3", "2/3", 0], ["Ca", "2b", "1/3", "2/3", 0.3795], ["Fe", "2a", 0, 0, 0.4345], ["Fe", "6c", 0.1454, 0.3545, 0.684], ["O", "2a", 0, 0, 0.245], ["O", "6c", 0.0016, 0.5334, 0.7471], ["O", "6c", 0.0731, 0.3078, 0.4958]]}}, "values": {"formation_energy_eV_per_atom": -2.109, "energy_above_hull_meV_per_atom": 23, "band_gap_eV": 1.7, "gap_is_direct": true, "least_direct_gap_eV": 1.7, "density_g_per_cm3": 4.67, "volume_Å3_per_atom": 14.02, "magnetic_order": "antiferromagnetic", "kind_of_order_is_decided_in_this_method": true, "net_moment_μB_per_formula_unit": 0.0, "dimensions_of_bonding": 3, "is_polar": true, "nearest_neighbours_Å": {"Fe–O": 1.86, "Ca–O": 2.31, "Ba–O": 2.7}, "neighbours": {"Ba": "12 O at 2.70 to 3.72 Å [distorted BaO₁₂ anticuboctahedron; 5 more O at 4.42 to 4.53 Å]", "Ca": "6 O at 2.31 to 2.48 Å [CaO₆ octahedron, angles 77 to 96°]", "Fe1 and Fe2": "4 O at 1.86 to 1.94 Å [FeO₄ tetrahedron, angles 103 to 116°]", "Fe3 and Fe4": "4 O at 1.91 to 2.12 Å and 1 Fe at 2.94 Å [FeO₄, with angles of 97 to 135°]", "O1": "4 Fe at 1.91 to 2.12 Å", "O2": "2 Fe at 1.86 and 2.01 Å (108° apart), 1 Ca at 2.32 Å and 2 Ba at 2.87 and 3.52 Å", "O3": "2 Fe at 1.86 and 2.03 Å (108° apart), 1 Ca at 2.34 Å and 2 Ba at 3.11 and 3.18 Å", "O4, O5, O6 and O7": "2 Fe at 1.87 to 1.96 Å (100 to 117° apart), 1 Ca at 2.31 to 2.48 Å and 1 Ba at 2.70 to 2.80 Å"}, "shortest_distances_of_other_pairs_Å": {"Ca–Fe": 3.54, "Ba–Fe": 3.55, "Ba–Ca": 3.88}, "lowest_mixture_of_other_formulas": [{"formula": "BaFe2O4", "space_group": "Cmc2_1", "share_of_atoms": 0.359, "formation_energy_eV_per_atom": -2.172, "structure_is_from": "the Materials Project"}, {"formula": "BaCaFe4O8", "space_group": "P-31m", "share_of_atoms": 0.359, "formation_energy_eV_per_atom": -2.19, "structure_is_from": "the Materials Project"}, {"formula": "Ca2Fe2O5", "space_group": "Pnma", "share_of_atoms": 0.231, "formation_energy_eV_per_atom": -2.452, "structure_is_from": "the Materials Project"}, {"formula": "Fe", "share_of_atoms": 0.051}], "energy_above_that_mixture_meV_per_atom": 23, "lower_form_from_a_second_start": {"space_group": "Cc", "cell": {"a": 6.285, "b": 11.166, "c": 10.367, "beta": 90.75}, "sites": [["Ba", "4a", 0, 0.1611, 0], ["Ca", "4a", -0.013, 0.1708, 0.6234], ["Fe", "4a", -0.0105, 0.507, 0.5621], ["Fe", "4a", 0.235, 0.1107, 0.3133], ["Fe", "4a", 0.2517, 0.4245, 0.8136], ["Fe", "4a", 0.4637, 0.174, 0.8133], ["O", "4a", -0.0063, 0.4998, 0.2459], ["O", "4a", -0.0063, -0.0038, 0.7453], ["O", "4a", 0.1842, 0.2527, 0.2145], ["O", "4a", 0.2565, 0.4525, -0.007], ["O", "4a", 0.1988, 0.2634, 0.7796], ["O", "4a", 0.2899, 0.1181, 0.4977], ["O", "4a", 0.4313, 0.146, 0.9991]]}}, "notes_on_the_results": {"notes": ["The crystal's relaxation began in space group P31c with 26 atoms in the primitive cell, and didn't keep that symmetry.", "Through its 12 O, Ba shares faces with 4 Ca, edges with 12 Fe, and corners with 12 Ba. Through its 6 O, Ca shares faces with 4 Ba, and corners with 12 Fe. Through its 4 O, each Fe shares edges with 3 Ba, and corners with 3 Ca and 6 Fe (Fe–O–Fe 100 to 117°).", "Started from a learned potential's guess instead, DFT relaxes the crystal into another form, with space group Cc and 13.99 Å³ per atom, which is 3 meV per atom lower. That form is antiferromagnetic, with moments of up to 3.69 μB within atomic spheres.", "Neighbours in that form: Ba has 12 O at 2.70 to 3.67 Å and 9 Fe at 3.52 to 3.78 Å [distorted BaO₁₂ anticuboctahedron; 4 more O at 4.38 to 4.48 Å]. Ca has 6 O at 2.30 to 2.44 Å [CaO₆ octahedron, angles 78 to 96°]. Fe1 and Fe3 have 4 O at 1.86 to 1.95 Å [FeO₄ tetrahedron, angles 102 to 119°]. Fe2 has 4 O at 1.91 to 2.17 Å [FeO₄ tetrahedron, uneven bonds, angles 96 to 121°]. Fe4 has 4 O at 1.92 to 2.07 Å [FeO₄, with angles of 99 to 133°]. O1 has 4 Fe at 1.91 to 2.17 Å. O2 has 2 Fe at 1.87 and 2.05 Å (103° apart), 1 Ca at 2.32 Å and 2 Ba at 3.09 and 3.22 Å. O3, O4, O5 and O6 have 2 Fe at 1.86 to 1.97 Å (101 to 116° apart), 1 Ca at 2.30 to 2.40 Å and 1 Ba at 2.70 to 2.86 Å. O7 has 2 Fe at 1.86 and 1.96 Å (118° apart), 1 Ca at 2.44 Å and 2 Ba at 2.72 and 3.58 Å. The shortest Fe–Fe distance is 2.95 Å, Ca–Fe 3.52 Å and Ba–Ca 3.80 Å.", "The other values and the later notes are of the crystal, and not of that form.", "No other structure of this formula was found to lie lower.", "The lowest calculated mixture of competing phases rests on the fitted energy of Fe, with which that metal's compounds are usually off by 0.1 eV for each of its atoms, and seldom by over 0.3. Alloys and other metal-rich compounds of Fe are left out in r²SCAN+U, and one of them might lower the mixture.", "Occupations of the d shells' natural orbitals, out of 1 for each spin, with U = 2.5 eV on Fe: Fe1, majority 1.00 × 2, 0.99 × 3 and minority 0.24, 0.23, 0.21, 0.14, 0.13; Fe2, majority 1.00 × 2, 0.99 × 3 and minority 0.25, 0.23, 0.22, 0.13, 0.12; Fe3, majority 1.00, 0.99 × 3, 0.97 and minority 0.95, 0.16, 0.09, 0.07, 0.06; Fe4, majority 1.00, 0.99 × 2, 0.98 × 2 and minority 0.98, 0.13, 0.12, 0.07, 0.06.", "The electrons with a U may settle in several states, and this is the lowest that a search found in this cell. The orbitals with a U have less symmetry than the starting structure, and the atoms were free to follow."]}, "run_times": {"relaxation_and_ground_state": ["The learned potential PET-OMat, first guess at the structure, which DFT may not use (26 atoms): 12 s on 4 vCPUs (AMD EPYC).", "r²SCAN+U single point, 2 runs (26 atoms, 24 k-points, spin-polarised): 69 s to 1.8 min each on 4 vCPUs (AMD EPYC).", "r²SCAN+U search for the lowest filling of the orbitals, 6 runs (spin-polarised, light settings): from 3.2 min (52 atoms, 4 k-points) to 20 min (26 atoms, 12 k-points) on 4 vCPUs (AMD EPYC), summing to 57 min.", "r²SCAN+U single point, 7 runs (26 atoms): from 35 s (30 k-points, light settings) to 85 s (24 k-points, spin-polarised) on 4 vCPUs (AMD EPYC), summing to 7.5 min.", "r²SCAN+U single point, 171 runs: from 13 s (26 atoms, 30 k-points, spin-polarised, light settings) to 2.7 min (52 atoms, 54 k-points, spin-polarised) on 16 vCPUs, summing to 1.9 h.", "r²SCAN+U relaxation, 17 runs (spin-polarised): from 38 s (26 atoms, 30 k-points, 6 steps) to 6.4 min (26 atoms, 75 k-points, 25 steps) on 16 vCPUs, summing to 39 min.", "r²SCAN+U single point with band energies, 2 runs (52 atoms, 54 k-points, spin-polarised): 3.6 min (bands at 71 k-points) and 3.9 min (bands at 65 k-points) on 16 vCPUs (AMD EPYC).", "Together these used 47 vCPU-hours."]}}